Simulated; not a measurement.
{"title": "On bare monoclinic ZrO₂(-111), one Zr atom takes 1 OCH₃", "sort": "removal by an acid", "process": "A model of a step in thermal atomic layer etching. Materials and reagents are varied systematically, so this pair needn't be a known or workable etch.", "surface": "bare monoclinic ZrO₂(-111). The reacting atom is one of the top Zr atoms, chosen for its low coordination. It starts with 6 O as neighbours.", "notation": "Each energy is that of its equation's right side less the left, so it's negative where energy is released. What isn't in square brackets is a gas.", "series": [{"series": "On oxides, a metal atom takes 1 OCH₃", "what_changes": "the surface", "here": "bare monoclinic ZrO₂(-111)"}, {"series": "On bare monoclinic ZrO₂(-111), one Zr atom takes 1 of an anionic ligand", "what_changes": "the ligand", "here": "OCH₃"}, {"series": "On bare monoclinic ZrO₂(-111), one Zr atom takes one OCH₃ after another", "what_changes": "their number", "here": 1}], "method": {"slab": "The slab was cut from the bulk crystal, with 3 trilayers, of which the lowest is held. Its back is bare and relaxed. For this record DFT relaxed all but the 36 held atoms of the slab's 108 (Zr₃₆O₇₂), in a periodic cell of 11.97 by 12.18 Å at 114° (1.33 nm²) that is 27.5 Å high.", "dft": "Plane-wave PAW DFT in our DFT code, with a cutoff of 570 eV (around which the plane waves fade out), the Γ point alone, Gaussian smearing of 0.02 eV and a dipole correction. Each gas is one molecule in a box, at the same cutoff. Structures were converged on r²SCAN+rVV10's own forces, to 0.03 eV/Å unless a doubt says otherwise, by our optimiser, in which a learned potential only chooses the next point. Each energy is then a single point with a search for lower electronic states, magnetic ones included. The values in HSE06-D3(BJ), rev-vdW-DF2, RPBE and ωB97M-V are such single points on r²SCAN+rVV10's structures, and not those methods' own minima or saddles. RPBE has no dispersion term, so can put a state that dispersion binds, as it does a large adsorbed molecule, far too high.", "search": "Each changed surface was searched with the potential PET-MAD-S 1.6, learned from r²SCAN without spin, with D3(BJ) added, in 480 relaxations from random starts, short hot dynamics, ligands placed anew, hops of anions and hops of protons. Only forms in which every ligand is whole and bonded to the reacting atom, and no other metal atom has moved by over 1.6 Å, were counted. Those counts include a deeper search, from new starts and with more moves of anions, for the surface with 1 OCH₃ on its Zr atom and 1 H on its O atoms. Molecules' shapes and spins were searched with the learned potential OrbMol-v2. DFT relaxed the lowest one or few of each, and its own lowest is given. A lower form may exist."}, "known_errors": ["This sort missed our check against whether acetylacetone etches oxide powders continuously, a little or not at all, which tests only an order. Over 9 cases, the energy of an atom's whole removal from one flat face in r²SCAN+rVV10 put 7 of 20 like pairs (35%) in the measured order, where the mark was 75% and chance gives 50%. So these energies alone don't tell which oxides an acid etches. No other acid was tested. Split afterwards, 4 of 6 pairs of one valence were right, but only 3 of the other 14. The likely reason is that these energies lack the entropy of the gas that is used up, and so favour a metal that takes more ligands.", "A search with twice the effort and another seed led DFT to a form of one of the changed surfaces over 0.1 eV lower in 11 of 46 repeated cases (by up to 1.33 eV). Those repeats were made without any deeper search. On halides, slabs with 1.5 to 2.1 times the atoms changed 12 cases' energies by 0.076 eV on average (2.1% of their mean size), and by at most 0.22. VASP, on the same structures and where it found the same total moments, changed 26 cases' energies by 0.035 eV on average (1.3% of their mean size), and by at most 0.18. A finer k-mesh changed 24 cases' energies by 0.007 eV on average (0.2% of their mean size), and by at most 0.08.", "With two or more ligands on the atom, one search alone can miss a far lower form. ", "Molecules and crystals passed our check of the changes between like cases, against measured or tabulated enthalpies, which include the vibrations that these energies lack. r²SCAN+rVV10's mean errors, with their shares of the enthalpies' mean size, were 0.17 eV (5%) for 19 sublimations of halides, 0.10 eV (9%) for 13 gaseous dimers and adducts, 0.31 eV (33%) for 9 gas reactions that each exchange two to four F for Cl (half of it from InF₃ alone) and 0.33 eV (35%) for 4 reactions that form gaseous acetylacetonates. In the first two groups its values mostly lie above the enthalpies. On r²SCAN+rVV10's structures the four shares were 4, 8, 50 and 52% in HSE06-D3(BJ); 11, 10, 39 and 46% in rev-vdW-DF2; 43, 42, 41 and 53% in RPBE; 4, 5, 35 and 24% in ωB97M-V.", "Energies are electronic ones, extrapolated to no smearing, with no zero-point, thermal or entropy terms and no spin–orbit coupling. They hold for this slab and coverage, and the slab's size wasn't varied for this case.", "These are differences between minima. No barrier was calculated, nor any decomposition of the ligands, and each gas is the one written molecule, though some would condense or form larger ones."], "values": [{"quantity": "energy to take up the last ligand from its acid", "definition": "[the starting surface] + CH₃OH → [the surface with 1 OCH₃ on its Zr atom and 1 H on its O atoms]", "eV": {"r²SCAN+rVV10": -1.76, "HSE06-D3(BJ)": -1.63, "rev-vdW-DF2": -1.53, "RPBE": -0.62, "ωB97M-V": -1.84}, "agreement": "The 4 methods with dispersion agree on the sign, and span 0.31 eV, or 18% of r²SCAN+rVV10's value. RPBE, without dispersion, has the same sign as r²SCAN+rVV10."}], "notes": ["With 1 OCH₃, a ligand is mainly bonded to a neighbouring Zr atom."], "states": {"about": "All of these are r²SCAN+rVV10's, unless a key names another method. An atom's number is its place in the cell, and a bonded neighbour is any atom within about 1.3 times the sum of the covalent radii. A slab's gap and edges are those of the whole thin slab at its k-points, surface states and underside included, so they aren't the material's own. The dipole is the whole cell's, and is positive where its positive end is on top. Numbers differ from state to state. Positions are those of the reacting atom, its ligands and their bonded neighbours, or of the atoms around a vacancy, with the vacuum along +z.", "each": [{"state": "the starting surface", "formula": "Zr₃₆O₇₂", "bonded_neighbours_Å": {"Zr99": "O106 1.98, O75 2.00, O96 2.13, O78 2.26, O105 2.27, O102 2.28"}, "bonds_that_tie_it_to_the_surface_Å": {"Zr99": [1.98, 2.0, 2.13, 2.26, 2.27, 2.28]}, "bader_charges_e": {"Zr99": 2.65}, "gap_eV": {"r²SCAN+rVV10": 4.17, "HSE06-D3(BJ)": 5.26}, "band_edges_from_the_vacuum_eV": {"r²SCAN+rVV10": {"highest_filled": -6.88, "lowest_empty": -2.71}, "HSE06-D3(BJ)": {"highest_filled": -7.57, "lowest_empty": -2.31}}, "dipole_e_Å": 0.0, "positions_Å": "O75 -0.26 2.79 12.31; O78 -3.07 3.64 12.66; O96 0.11 5.24 13.88; Zr99 -1.19 3.55 13.91; O102 -2.42 1.66 14.27; O105 -2.34 5.45 14.36; O106 0.34 2.67 14.81"}, {"state": "the surface with 1 OCH₃ on its Zr atom and 1 H on its O atoms", "formula": "Zr₃₆CH₄O₇₃", "other_starts_relaxed_by_dft_lie_higher_by_eV": [0.09], "bonded_neighbours_Å": {"Zr99": "O75 2.04, O78 2.10, O96 2.17, O106 2.19, O105 2.20, O102 2.22, O109 2.67", "H114": "O106 0.96"}, "bonds_that_tie_it_to_the_surface_Å": {"Zr99": [2.04, 2.1, 2.17, 2.19, 2.2, 2.22]}, "ligands'_bonds_to_metal_atoms_Å": ["OCH₃: O109–Zr84 2.46, O109–Zr89 2.15, O109–Zr99 2.67"], "rise_from_its_starting_place_Å": -0.01, "bader_charges_e": {"Zr99": 2.69, "O109": -1.26, "sum over the ligands": -0.7}, "gap_eV": {"r²SCAN+rVV10": 4.12, "HSE06-D3(BJ)": 5.24}, "band_edges_from_the_vacuum_eV": {"r²SCAN+rVV10": {"highest_filled": -6.44, "lowest_empty": -2.32}, "HSE06-D3(BJ)": {"highest_filled": -7.14, "lowest_empty": -1.91}}, "dipole_e_Å": 0.31, "positions_Å": "O75 -0.24 2.80 12.37; O78 -2.96 3.64 12.60; Zr84 -4.21 5.50 13.44; Zr89 -4.26 2.15 13.46; O96 0.15 5.20 13.88; Zr99 -1.32 3.60 13.90; O102 -2.22 1.60 14.21; O105 -2.25 5.55 14.32; O106 0.37 2.68 14.95; O109 -3.77 3.61 14.96; C110 -4.17 3.67 16.31; H111 -5.26 3.77 16.39; H112 -3.87 2.76 16.84; H113 -3.72 4.54 16.79; H114 0.12 1.93 15.49"}, {"state": "CH₃OH", "formula": "CH₄O", "bonded_neighbours_Å": {"H1": "O2 0.96"}, "bader_charges_e": {"H1": 0.56, "O2": -1.11}}]}, "run_times": ["r²SCAN+rVV10 relaxation in our DFT code, with the learned potential PET-MAD choosing the steps, 5 runs (108 to 114 atoms): 32 to 139 s each on 16 vCPUs (AMD EPYC, Intel Xeon).", "r²SCAN+rVV10 single point in our DFT code, with a search for lower electronic states, 5 runs (108 to 114 atoms): 66 to 332 s each on 16 vCPUs (AMD EPYC, Intel Xeon).", "search for low forms with the learned potential PET-MAD and D3(BJ), 3 runs (111 to 114 atoms): 1,360 to 2,601 s each on 16 vCPUs (AMD EPYC, Intel Xeon).", "search for low forms with the learned potential PET-MAD and D3(BJ), 2 runs (108 to 111 atoms): 1,792 to 2,085 s each on 32 vCPUs (AMD EPYC, Intel Xeon).", "rev-vdW-DF2 single point in our DFT code, with a search for lower electronic states, 2 runs (108 to 114 atoms): 32 to 58 s each on 16 vCPUs (AMD EPYC).", "RPBE single point in our DFT code, with a search for lower electronic states, 2 runs (108 to 114 atoms): 24 to 49 s each on 16 vCPUs (AMD EPYC).", "HSE06-D3(BJ) single point in our DFT code, with a search for lower electronic states (108 atoms): 20 s on one H200.", "ωB97M-V single point in our DFT code, with a search for lower electronic states (108 atoms): 36 s on one H200.", "HSE06-D3(BJ) single point in our DFT code, with a search for lower electronic states (114 atoms): 787 s on 16 vCPUs (Intel Xeon).", "ωB97M-V single point in our DFT code, with a search for lower electronic states (114 atoms): 3,387 s on 16 vCPUs (Intel Xeon).", "search for a molecule's low forms with the learned potential OrbMol-v2 (6 atoms): 9 s on 8 vCPUs (Intel Xeon).", "r²SCAN+rVV10 relaxation of a molecule in our DFT code, with the learned potential OrbMol-v2 choosing the steps (6 atoms): 14 s on 16 vCPUs (AMD EPYC).", "r²SCAN+rVV10 single point of a molecule in our DFT code, with a search for lower electronic states (6 atoms): 38 s on 8 vCPUs (AMD EPYC).", "rev-vdW-DF2 single point of a molecule in our DFT code, with a search for lower electronic states (6 atoms): 20 s on 8 vCPUs (AMD EPYC).", "RPBE single point of a molecule in our DFT code, with a search for lower electronic states (6 atoms): 15 s on 8 vCPUs (AMD EPYC).", "HSE06-D3(BJ) single point of a molecule in our DFT code, with a search for lower electronic states (6 atoms): 24 s on 8 vCPUs (AMD EPYC).", "ωB97M-V single point of a molecule in our DFT code, with a search for lower electronic states (6 atoms): 80 s on 8 vCPUs (AMD EPYC)."]}